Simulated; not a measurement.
{"formula": "Pb5Ge3O11", "space_group": "P3", "property": "relaxed structure and ground state", "method": {"name": "RPBE", "program": "dft", "in_general": "The crystal is relaxed with density functional theory in a plane-wave PAW code, using RPBE, a GGA functional, with spin. DFT starts from a learned potential's guess (PET-MAD or PET-OMat) where that lies near the starting structure, and from the starting structure too where the guess goes far. A few collinear magnetic orders are tried wherever a moment survives, and the relaxation keeps the starting symmetry unless such an order lowers it. All this is at 0 K, for perfectly ordered crystals, without zero-point energy, spin–orbit coupling, a Hubbard U or long-range dispersion forces.", "caveats": ["Spin–orbit coupling, which is left out, may narrow this gap. In our tests on 186 insulators with lead, pooled over methods from PBE and r²SCAN to hybrids and G₀W₀, it took 0.3 eV off the gap in the median, and up to 1.4."]}, "values": {"volume_Å3_per_atom": 19.43, "density_g_per_cm3": 6.43, "formation_energy_eV_per_atom": -1.318, "band_gap_eV": 2.68, "least_direct_gap_eV": 2.68, "magnetic_order": "none"}, "structure": {"cell": {"a": 10.673, "c": 11.228}, "sites": [["Pb", "1a", 0, 0, 0], ["Pb", "1a", 0, 0, 0.3193], ["Pb", "1a", 0, 0, 0.6302], ["Pb", "1b", "1/3", "2/3", 0.3376], ["Pb", "1b", "1/3", "2/3", 0.6794], ["Pb", "1b", "1/3", "2/3", 0.9923], ["Pb", "3d", 0.3914, 0.0487, 0.5127], ["Pb", "3d", 0.3972, 0.0667, 0.1335], ["Pb", "3d", 0.3973, 0.329, 0.8594], ["Ge", "3d", 0.0535, 0.715, 0.1683], ["Ge", "3d", 0.053, 0.3253, 0.8292], ["Ge", "3d", 0.0623, 0.708, 0.4653], ["O", "3d", 0.0254, 0.6261, 0.3143], ["O", "3d", 0.0849, 0.844, 0.8704], ["O", "3d", 0.1582, 0.5191, 0.8317], ["O", "3d", 0.1784, 0.4231, 0.1459], ["O", "3d", 0.1654, 0.1681, 0.4786], ["O", "3d", 0.1912, 0.1469, 0.16], ["O", "3d", 0.2035, 0.4617, 0.4746], ["O", "3d", 0.2851, 0.0314, 0.6899], ["O", "3d", 0.36, 0.0941, 0.9351], ["O", "3d", 0.4314, 0.4113, 0.0631], ["O", "3d", 0.4358, 0.4195, 0.5689]], "relaxed_in": "RPBE", "starting_structure": "a measured one from the Crystallography Open Database", "before_relaxation": {"space_group": "P3", "cell": {"a": 10.229, "c": 10.663}, "sites": [["Pb", "1a", 0, 0, 0], ["Pb", "1a", 0, 0, 0.3237], ["Pb", "1a", 0, 0, 0.6526], ["Pb", "1b", "1/3", "2/3", 0.3255], ["Pb", "1b", "1/3", "2/3", 0.6631], ["Pb", "1b", "1/3", "2/3", 0.9866], ["Pb", "3d", 0.3967, 0.0619, 0.5056], ["Pb", "3d", 0.4098, 0.0801, 0.1395], ["Pb", "3d", 0.4155, 0.3394, 0.8396], ["Ge", "3d", 0.0526, 0.715, 0.1665], ["Ge", "3d", 0.0536, 0.3258, 0.8255], ["Ge", "3d", 0.0627, 0.7098, 0.4707], ["O", "3d", 0.0218, 0.6218, 0.3171], ["O", "3d", 0.0808, 0.8297, 0.8602], ["O", "3d", 0.1507, 0.5223, 0.8276], ["O", "3d", 0.1659, 0.4175, 0.1643], ["O", "3d", 0.1685, 0.1623, 0.491], ["O", "3d", 0.1873, 0.1429, 0.1617], ["O", "3d", 0.1933, 0.4562, 0.4816], ["O", "3d", 0.2938, 0.0454, 0.6898], ["O", "3d", 0.3482, 0.0913, 0.9431], ["O", "3d", 0.425, 0.4213, 0.0585], ["O", "3d", 0.4408, 0.4292, 0.5841]]}}, "measured": ["Measured at 298 K: a = 10.229 Å and c = 10.663 Å (Baikie et al., Acta Crystallographica B, 2010; COD 2104666). The relaxed volume is 14.6% larger. In the measured cell, the relaxed fractional coordinates put every atom within 0.28 Å of its measured place."], "notes_on_the_results": {"notes": ["Relaxed Pb₅Ge₃O₁₁: space group P3, 57 atoms in the primitive cell, 19.43 Å³ per atom, 6.43 g/cm³", "Neighbours: Pb1 has 6 O (3 at 2.58 and 3 at 2.69 Å). Pb2 has 6 O (3 at 2.52 and 3 at 2.57 Å) [distorted PbO₆ trigonal prism]. Pb3 and Pb5 have 6 O (3 at 2.44 to 2.46 and 3 at 2.97 to 2.99 Å) [distorted PbO₃ trigonal pyramid; 3 more O at 3.52 to 3.55 Å]. Pb4 has 3 O at 2.46 Å [PbO₃ trigonal pyramid]. Pb6 has 6 O (3 at 2.51 and 3 at 2.86 Å). Pb7 has 3 O (1 at 2.25, 1 at 2.30 and 1 at 2.37 Å) [PbO₃ trigonal pyramid]. Pb8 has 4 O at 2.29 to 2.75 Å [PbO₄, all to one side, with angles of 81 to 167°]. Pb9 has 4 O (3 at 2.26 to 2.48 and 1 at 2.98 Å) [PbO₃ trigonal pyramid; 2 more O at 3.37 Å]. Ge1, Ge2 and Ge3 have 4 O at 1.76 to 1.86 Å [GeO₄ tetrahedron, angles 102 to 116°]. O1 has 2 Ge at 1.84 and 1.86 Å (129° apart). O2, O4 and O8 have 1 Ge at 1.78 to 1.79 Å and 2 Pb (1 at 2.25 to 2.29 and 1 at 2.69 to 2.97 Å). O3 and O7 have 1 Ge at 1.79 to 1.82 Å and 3 Pb (2 at 2.37 to 2.51 and 1 at 2.98 to 2.99 Å). O5, O9 and O10 have 1 Ge at 1.76 to 1.81 Å and 2 Pb at 2.31 to 2.52 Å. O6 has 1 Ge at 1.77 Å and 3 Pb (1 at 2.57, 1 at 2.58 and 1 at 2.75 Å). O11 has 1 Ge at 1.77 Å and 1 Pb at 2.30 Å (Ge–O–Pb 118°). The shortest Ge–Ge distance is 3.34 Å, Pb–Ge 3.45 Å and Pb–Pb 3.49 Å.", "Formation energy: −1.318 eV per atom, from fcc Pb (space group Fm-3m), Ge (space group Fd-3m) and O₂ molecules.", "Magnetism: no moments survive from a start with parallel spins.", "Band gap (RPBE): 2.68 eV, direct, at Γ. The conduction bands are as low at a point near k = (0.17, 0, 0), to within 0.01 eV. Spin–orbit coupling, which is left out, may narrow this gap. In our tests on 186 insulators with lead, pooled over methods from PBE and r²SCAN to hybrids and G₀W₀, it took 0.3 eV off the gap in the median, and up to 1.4. Here k is in the reciprocal axes of the conventional cell."]}, "run_times": {"this_calculation": ["The learned potential PET-MAD, first guess at the structure, which DFT may not use (57 atoms): 19 s on 4 vCPUs (Intel Xeon).", "RPBE single point (57 atoms, 12 k-points, spin-polarised): 22 s on 16 vCPUs (Intel Xeon).", "RPBE relaxation, 3 runs (57 atoms): from 15 s (12 k-points, 4 steps) to 32 s (4×4×4 k-mesh, 2 steps) on 16 vCPUs (AMD EPYC), summing to 69 s.", "RPBE single point with band energies, 2 runs (57 atoms, 12 k-points): 17 s (bands at 14 k-points) and 33 s (bands at 25 k-points) on 16 vCPUs (AMD EPYC).", "Together these used 39 vCPU-minutes."]}}